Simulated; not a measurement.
{"formula": "Cu6ScO8", "space_group": "Fm-3m", "property": "magnetocrystalline anisotropy and orbital moments", "method": {"name": "r²SCAN with spin–orbit coupling, by second variation with a local stand-in for r²SCAN's exchange–correlation kernel in the spins' response", "program": "dft", "known_error": "On 20 ferromagnetic metals in our tests, given their measured structures and orders, it had the measured easy direction for 15 and the anisotropy constant within a factor of two for 10, but another order can reverse its sign."}, "notes": ["These values belong to the calculated collinear order, which may well not be the real one, and another order would have others.", "The finest k-mesh has 1,728 points, with 110 empty bands and a smearing of 0.1 eV.", "In the calculated order, spins are opposed in half of the Cu–Cu pairs at 3.21 Å and in all at 4.55 Å. The real crystal's pattern can be another.", "The remaining notes are on the crystal's structure and ground state.", "Without a U, r²SCAN can turn an insulating oxide or halide with moments into a metal.", "r²SCAN can give a metal moments that are too large, or that the real one lacks, and can choose the wrong order."], "caution": "The crystal's structure or ground state is in some doubt; see the notes after the results.", "values": {"anisotropy_constant_MJ_per_m3": null}, "structure": {"cell": {"a": 9.092}, "sites": [["Cu", "24d", 0, 0.25, 0.25], ["Sc", "4a", 0, 0, 0], ["O", "32f", 0.1407, 0.1407, 0.1407]], "relaxed_in": "r²SCAN", "starting_structure": "a calculated one, made by putting other elements into a structure from the Materials Project or the Crystallography Open Database and relaxing it with the learned potential PET-OMat"}, "ground_state": {"method": "r²SCAN", "program": "dft", "energy_above_hull_meV_per_atom": 18, "magnetic_order": "ferrimagnetic"}, "notes_on_the_results": {"notes": ["None of the figures below is given as a value, since it is an oxide or a halide that comes out as a metal, which is often false and then spoils the anisotropy.", "Spin–orbit coupling is added to the collinear state by second variation. In r²SCAN the spin moments within atomic spheres are Cu 0.54 and −0.34; O 0.19 and −0.01 μB. The net spin moment gives μ₀M = 0.05 T.", "The easiest direction comes out as [1 −0.97 −0.97]. Spins along [1 0.52 0.52] cost 0.073 meV per magnetic atom more, and along [0 1 −1], the hardest, 0.078. The barrier between the first two is K = 0.376 MJ/m³, to within about 0.020 from the k-points and their smearing. The order has less symmetry than the crystal, and these directions are for one of its domains.", "Orbital moments within atomic spheres, in second variation, with the spins along [1 −0.97 −0.97] and then along [1 0.52 0.52], and positive where parallel to the atom's spin: Cu 0.026 and 0.026 μB.", "The remaining notes are on the crystal's structure and ground state.", "In its magnetic order, a distortion strains the crystal by up to 0.3% and shifts atoms by up to 0.03 Å, which is averaged out in the structure that is given."]}, "run_times": {"this_property": ["r²SCAN single point with force-theorem magnetic anisotropy, 2 runs (15 atoms, 6×6×6 k-mesh, spin-polarised): 53 s and 2.9 min (12×12×12 k-mesh for the non-self-consistent bands) on 16 vCPUs (AMD EPYC).", "pymatgen, Ewald sums of magnetic dipoles: 1 s on 4 vCPUs (AMD EPYC).", "Together these used 61 vCPU-minutes."]}}